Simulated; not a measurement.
{"formula": "Zr3ZnAl3Ge2", "space_group": "P-62m", "property": "plasma frequency and Fermi velocity", "method": {"name": "r²SCAN", "program": "The DFT code and BoltzTraP2 26.3.1", "known_error": "In our tests on 28 metals, its plasma frequencies missed the measured ones by 13% in the median and were mostly too high, most of all in the magnets Fe and FeSn, at 1.7 and 2.6 times the measured."}, "notes": ["BoltzTraP2 interpolated the bands from 126 irreducible k-points. The sums over the Fermi surface are at 300 K, without spin–orbit coupling. The plasma frequency is Drude's, unscreened. All electrons are taken to have one mean free path λ, which isn't calculated. Correlations that make electrons heavier are left out."], "values": {"plasma_frequency_eV": 2.69, "rms_fermi_velocity_1e5_m_per_s": 2.95, "resistivity_times_mean_free_path_1e-16_ohm_m2": 21.9, "lowest_plasma_frequency_eV": 2.13, "highest_plasma_frequency_eV": 2.92, "resistivity_times_mean_free_path_along_best_axis_1e-16_ohm_m2": 18.9, "resistivity_times_mean_free_path_along_worst_axis_1e-16_ohm_m2": 31.9}, "structure": {"cell": {"a": 6.858, "c": 3.828}, "sites": [["Zr", "3f", 0.3932, 0, 0], ["Zn", "1a", 0, 0, 0], ["Al", "3g", 0.7477, 0, 0.5], ["Ge", "2d", "1/3", "2/3", 0.5]], "relaxed_in": "r²SCAN", "starting_structure": "a calculated one from the Alexandria database"}, "ground_state": {"method": "r²SCAN", "program": "dft", "energy_above_hull_meV_per_atom": 74, "magnetic_order": "none"}, "notes_on_the_results": {"notes": ["The plasma frequency is 2.92 eV in the ab plane and 2.13 along c, with a root mean square of 2.69. On their own k-mesh, these sums have 0.55 states per eV and atom at the Fermi level.", "The resistivity times λ is 18.9 × 10⁻¹⁶ Ω m² in the ab plane and 31.9 along c, with a harmonic mean of 21.9."]}, "run_times": {"this_property": ["r²SCAN single point with band energies, 2 runs (9 atoms, 360 k-points): 16 s (bands at 126 k-points) and 18 s (bands at 56 k-points) on 4 vCPUs.", "r²SCAN single point with band energies (9 atoms, 360 k-points, bands at 320 k-points): 15 s on 16 vCPUs (AMD EPYC).", "BoltzTraP2, band interpolation and Boltzmann transport, 2 runs (9 atoms, 5 bands): 4 s (56 irreducible k-points) and 6 s (126 irreducible k-points) on 4 vCPUs (AMD EPYC).", "Together these used 6.9 vCPU-minutes."]}}